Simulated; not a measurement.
{"formula": "Rh3Se8", "space_group": "R-3", "property": "electric field gradients and quadrupole couplings", "method": {"name": "r²SCAN", "program": "dft", "known_error": "In our tests on 74 crystals, 83 quadrupole couplings of various elements lay typically 10% from the measured ones, and within 25% four times in five, though small ones can be far off."}, "notes": ["The gradients are for atoms at rest. Vzz is the tensor's principal value of largest size. A site's number counts its element's sites in the structure's order."], "caution": "Some of these results are doubtful; see the notes after them.", "values": {"sites": {"Rh": {"Vzz_1e21_V_per_m2": -3.67, "asymmetry": 0.7, "Vzz_axis": "at 51° to its shortest bond (to Se)"}, "Se1": {"Vzz_1e21_V_per_m2": 26.6, "asymmetry": 0.0}, "Se2": {"Vzz_1e21_V_per_m2": 35.2, "asymmetry": 0.7}}}, "structure": {"cell": {"a": 8.569, "c": 10.288}, "sites": [["Rh", "9d", 0.5, 0, 0.5], ["Se", "6c", 0, 0, 0.1204], ["Se", "18f", 0.0142, 0.2588, 0.373]], "relaxed_in": "r²SCAN", "starting_structure": "a measured one from the Crystallography Open Database"}, "ground_state": {"method": "r²SCAN", "program": "dft", "energy_above_hull_meV_per_atom": 0, "magnetic_order": "none"}, "notes_on_the_results": {"notes": ["By Löwdin's projections, Rh's d orbitals hold 8.20 electrons, and dxy + dx²−y² − (dxz + dyz)/2 − dz² is −0.09, with z along the axis of Vzz. These counts move charge from anions to cations, so they compare only between sites with like neighbours, and to about 0.03 electron. A positive imbalance makes Vzz more positive, but uneven p orbitals, which aren't counted, often outweigh it.", "At Se1 and Se2, a coarser mesh of k-points may change the gradient by up to a quarter, or by 0.04 × 10²¹ V/m² where it is small."]}, "run_times": {"this_property": ["r²SCAN single point with electric field gradients, 2 runs (11 atoms): 11 s (432 k-points) and 17 s (896 k-points) on 16 vCPUs (AMD EPYC).", "r²SCAN single point (11 atoms, 432 k-points): 12 s on 16 vCPUs (AMD EPYC).", "Together these used 11 vCPU-minutes."]}}